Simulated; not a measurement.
{"formula": "C18H54B2P2Si4", "space_group": "P-1", "property": "band gap under pressure", "method": {"name": "r²SCAN+rVV10, from cells of slightly less and more volume with the shape and atoms relaxed, at 0 K", "program": "dft", "known_error": "In our tests of r²SCAN on nine mostly stiff crystals without moments, the gap's dE/d ln V was on average 1.0 eV from the measured one and its dE/dP 7 meV per GPa, though a soft crystal's error per GPa can be many times that."}, "notes": ["Its molecules, chains or layers are only weakly bound to one another, so the modulus, and any slope per GPa, is rough.", "The remaining notes are on the crystal's structure and ground state.", "In a crystal of molecules, the gap in r²SCAN+rVV10 was typically 35 to 45% narrower than by G₀W₀ in our tests."], "values": {"gap_slope_with_pressure_meV_per_GPa": 274, "gap_slope_with_log_volume_eV": -2.37, "least_direct_gap_slope_with_log_volume_eV": -2.57, "hydrostatic_bulk_modulus_GPa": 8.6}, "structure": {"cell": {"a": 6.477, "b": 8.566, "c": 12.975, "alpha": 82.28, "beta": 84.52, "gamma": 78.19}, "sites": [["Si", "2i", 0.1241, 0.4683, 0.1639], ["Si", "2i", 0.2855, 0.0853, 0.2003], ["B", "2i", 0.3857, 0.752, 0.6426], ["C", "2i", 0.0214, 0.4257, 0.0411], ["C", "2i", 0.0775, 0.0231, 0.1335], ["C", "2i", 0.083, 0.3727, 0.7785], ["C", "2i", 0.171, 0.2784, 0.2609], ["C", "2i", 0.1989, 0.1733, 0.4818], ["C", "2i", 0.2327, 0.4934, 0.4118], ["C", "2i", 0.3738, 0.5469, 0.1275], ["C", "2i", 0.3691, 0.9106, 0.301], ["C", "2i", 0.483, 0.8842, 0.8926], ["P", "2i", 0.3117, 0.2928, 0.3729], ["H", "2i", 0.0158, 0.2968, 0.7351], ["H", "2i", 0.0572, 0.9921, 0.8113], ["H", "2i", 0.0103, 0.2662, 0.2925], ["H", "2i", 0.0184, 0.1052, 0.0665], ["H", "2i", 0.0265, 0.2007, 0.4823], ["H", "2i", 0.0616, 0.5321, 0.4175], ["H", "2i", 0.1235, 0.6219, 0.9371], ["H", "2i", 0.1347, 0.3293, 0.0076], ["H", "2i", 0.143, 0.9064, 0.1062], ["H", "2i", 0.1682, 0.2932, 0.8404], ["H", "2i", 0.199, 0.4268, 0.7266], ["H", "2i", 0.2473, 0.2027, 0.554], ["H", "2i", 0.2547, 0.0452, 0.478], ["H", "2i", 0.2334, 0.8799, 0.3506], ["H", "2i", 0.2935, 0.4917, 0.4877], ["H", "2i", 0.3025, 0.5793, 0.357], ["H", "2i", 0.3426, 0.6552, 0.0718], ["H", "2i", 0.3164, 0.8873, 0.6629], ["H", "2i", 0.3344, 0.7297, 0.5587], ["H", "2i", 0.3409, 0.652, 0.7121], ["H", "2i", 0.3761, 0.8273, 0.857], ["H", "2i", 0.4394, 0.5778, 0.1947], ["H", "2i", 0.3934, 0.9988, 0.9148], ["H", "2i", 0.44, 0.8071, 0.2597], ["H", "2i", 0.4673, 0.1912, 0.0358], ["H", "2i", 0.496, 0.4593, 0.0914], ["H", "2i", 0.4861, 0.9291, 0.3507]], "relaxed_in": "r²SCAN+rVV10", "starting_structure": "a measured one from the Crystallography Open Database"}, "ground_state": {"method": "r²SCAN+rVV10", "program": "dft", "energy_above_hull_meV_per_atom": 65, "band_gap_eV": 5.77, "magnetic_order": "none"}, "notes_on_the_results": {"notes": ["With 2% less and more volume (steps of 0.02 in ln V), and the shape and atoms relaxed, the pressure changes by +0.19 and −0.16 GPa, which is a bulk modulus of 8.6 GPa. Each 1% of volume changes a by 0.30%, b by 0.29% and c by 0.44%, and the angles too.", "The r²SCAN+rVV10 gap changes by +48 meV when squeezed and by −47 meV when stretched, so dE/d ln V is −2.37 eV and dE/dP is 273.6 meV per GPa.", "The least direct gap changes by +52 meV when squeezed and by −51 meV when stretched, so its dE/d ln V is −2.57 eV and its dE/dP is 297.4 meV per GPa.", "The remaining notes are on the crystal's structure and ground state.", "Its volume ends 7% smaller than in the measured structure from which it began. The calculation leaves out thermal and zero-point expansion."]}, "run_times": {"this_property": ["r²SCAN+rVV10 relaxation in a fixed cell, 11 runs (80 atoms, 72 k-points): from 50 s to 3.9 min (both of those: 7 steps) on 16 vCPUs, summing to 20 min.", "r²SCAN+rVV10 single point with band energies, 3 runs (80 atoms, 18 k-points): from 26 s (bands at 37 k-points) to 37 s (bands at 47 k-points) on 16 vCPUs (Intel Xeon), summing to 93 s.", "Together these used 5.8 vCPU-hours."]}}